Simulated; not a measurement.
{"formula": "Mg2InPN4", "space_group": "Pmn2_1", "property": "point defect", "of": {"defect": "interstitial H"}, "method": {"name": "DD-RSH-CAM supercell at one k-point, with the atoms held where r²SCAN left them after a search in PBEsol, and corrected for its size", "program": "VASP 6.6.1, with our DFT code for the band gap and the permittivities, and pydefect 0.10.1 for the correction", "known_error": "Hydrogen's levels were 0.13 eV from measured ones on average in eight semiconductors, though in wide gaps it came out deep where a shallow state is also seen."}, "notes": ["Charges from +1 to −1 were calculated, in a supercell of 64 atoms whose images lie 10.0 Å apart. There, at one mean-value k-point, away from Γ, VASP relaxed eleven defect structures with PBEsol, and then, with r²SCAN, the best at each charge that the defect held. A relaxation stops, often at its first step in the second functional, once it is predicted to gain under 4 meV more in the first or 8 meV in the second, and that gain is counted. One that runs out of steps may have up to 50 meV left. The size correction (after Kumagai and Oba) uses a static permittivity of 7.8 to 9.9 by axis.", "VASP then ran DD-RSH-CAM on four of the defect's structures and on the perfect cell, with the atoms held. Those are the states that were stable in r²SCAN or might become so, and the hybrid hasn't tested any other charge. The valence-band top is the perfect cell's highest level, moved by r²SCAN's step from its k-point to the true top, and the gap of 3.9 eV is DD-RSH-CAM's by our DFT code. DD-RSH-CAM's share of exact exchange falls from 100% at short range to 21% at long range, which is the inverse of the crystal's electronic permittivity, and is half way between at 0.3 Å.", "Only its likeliest places were calculated, so a lower one may have been missed. Only the nearest neighbours are listed, so longer bonds may be left out.", "The remaining notes are on the crystal's structure and ground state.", "The gap in r²SCAN is typically 20 to 30% too narrow, by our tests."], "structure": {"cell": {"a": 6.433, "b": 5.662, "c": 5.23}, "sites": [["Mg", "4b", 0.2472, 0.169, 0], ["In", "2a", 0, 0.3522, 0.4981], ["P", "2a", 0, 0.676, 0.9925], ["N", "2a", 0, 0.3938, 0.0828], ["N", "2a", 0, 0.6898, 0.6775], ["N", "4b", 0.2078, 0.8188, 0.1046]], "relaxed_in": "r²SCAN", "starting_structure": "a calculated one from the Alexandria database"}, "values": {"host_band_gap_eV": 3.91, "stable_charges": [1, -1], "transition_levels": [{"charges": "+1/-1", "above_valence_band_eV": 3.33, "below_conduction_band_eV": 0.57}]}, "ground_state": {"method": "r²SCAN", "program": "our DFT code", "energy_above_hull_meV_per_atom": 8, "magnetic_order": "none"}, "notes_on_the_results": {"notes": ["As the Fermi level rises through the gap, the defect's charge goes from +1 to −1. (+1/−1) lies 3.33 eV above the valence-band top and 0.57 eV below the conduction-band bottom. It takes more than one electron at once (negative U), and there the charge 0 lies 0.52 eV higher by a hydrogen-like estimate.", "Counting from the valence-band top, the study from r²SCAN's energies, in HSE06's gap of 3.2 eV, has (+1/−1) at 2.71 eV. That puts (+1/−1) 0.50 eV below HSE06's conduction-band bottom.", "At a charge of +1, it has 1 N at 1.04 Å. At a charge of −1, it has 2 Mg at 1.92 Å, 1 In at 1.94 Å and 2 N at 2.30 Å."]}, "run_times": {"this_property": ["Our DFT code, r²SCAN DFPT permittivity and Born charges with their ground state (16 atoms, 96 k-points, further k-points of its own for the field's response): 29 s on 16 vCPUs (AMD EPYC).", "Our DFT code, RPA@r²SCAN dielectric matrix at one q-point with its ground state (16 atoms, 2 k-points, 795 empty bands, 150 eV screening cutoff): 15 s on 16 vCPUs (AMD EPYC).", "Our DFT code, DD-RSH-CAM single point (16 atoms, 54 k-points): 44 s on 16 vCPUs (AMD EPYC).", "Our DFT code, DD-RSH-CAM's screened stand-in single point with band energies (16 atoms, 54 k-points, bands at 2 k-points): 72 s on 16 vCPUs (AMD EPYC).", "Our DFT code, r²SCAN single point (16 atoms, 48 k-points): 7 s on 4 vCPUs (Intel Xeon 6975P-C).", "Our DFT code, HSE06 single point with band energies (16 atoms, 54 k-points, bands at 2 k-points): 54 s on 16 vCPUs (AMD EPYC).", "Our DFT code, r²SCAN single point with band energies (16 atoms, 108 k-points, bands at 4 k-points): 18 s on 4 vCPUs (AMD EPYC).", "Our DFT code, r²SCAN DFPT Γ-point phonons, permittivity and Born charges with their ground state (16 atoms, 96 k-points, further k-points of its own for the field's response): 52 s on 16 vCPUs (AMD EPYC).", "pydefect, finite-size charge corrections, 16 runs: 2 to 3 s each on 4 vCPUs (AMD EPYC), summing to 38 s.", "Its runs, timed or not, include those on the perfect crystal, and the semilocal search for the defect's structures."]}}